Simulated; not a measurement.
{"formula": "La5ZnAl4", "space_group": "P4/mmm", "property": "plasma frequency and Fermi velocity", "method": {"name": "r²SCAN", "program": "The DFT code and BoltzTraP2 26.3.1", "known_error": "In our tests on 28 metals, its plasma frequencies missed the measured ones by 13% in the median and were mostly too high, most of all in the magnets Fe and FeSn, at 1.7 and 2.6 times the measured."}, "notes": ["BoltzTraP2 interpolated the bands from 507 irreducible k-points. The sums over the Fermi surface are at 300 K, without spin–orbit coupling. The plasma frequency is Drude's, unscreened. All electrons are taken to have one mean free path λ, which isn't calculated. Correlations that make electrons heavier are left out."], "values": {"plasma_frequency_eV": 3.04, "rms_fermi_velocity_1e5_m_per_s": 3.93, "resistivity_times_mean_free_path_1e-16_ohm_m2": 25.9, "lowest_plasma_frequency_eV": 2.85, "highest_plasma_frequency_eV": 3.12, "resistivity_times_mean_free_path_along_best_axis_1e-16_ohm_m2": 23.6, "resistivity_times_mean_free_path_along_worst_axis_1e-16_ohm_m2": 32.0}, "structure": {"cell": {"a": 3.78, "c": 19.258}, "sites": [["La", "1a", 0, 0, 0], ["La", "2g", 0, 0, 0.2009], ["La", "2g", 0, 0, 0.4024], ["Zn", "1d", 0.5, 0.5, 0.5], ["Al", "2h", 0.5, 0.5, 0.1001], ["Al", "2h", 0.5, 0.5, 0.3029]], "relaxed_in": "r²SCAN", "starting_structure": "a calculated one from the Alexandria database"}, "ground_state": {"method": "r²SCAN", "program": "dft", "energy_above_hull_meV_per_atom": 71, "magnetic_order": "none"}, "notes_on_the_results": {"notes": ["The plasma frequency is 3.12 eV in the ab plane and 2.85 along c, with a root mean square of 3.04. On their own k-mesh, these sums have 0.63 states per eV and atom at the Fermi level.", "The resistivity times λ is 23.6 × 10⁻¹⁶ Ω m² in the ab plane and 32.0 along c, with a harmonic mean of 25.9."]}, "run_times": {"this_property": ["r²SCAN single point with band energies (10 atoms, 162 k-points, bands at 44 k-points): 19 s on 4 vCPUs (AMD EPYC).", "r²SCAN single point with band energies, 6 runs (10 atoms, 162 k-points): from 11 s (bands at 98 k-points) to 31 s (bands at 320 k-points) on 16 vCPUs (AMD EPYC), summing to 2.2 min.", "BoltzTraP2, band interpolation and Boltzmann transport, 4 runs (10 atoms, 10 bands): from 4 s (44 irreducible k-points) to 7 s (507 irreducible k-points) on 4 vCPUs (Intel Xeon), summing to 23 s.", "Together these used 39 vCPU-minutes."]}}